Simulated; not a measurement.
{"formula": "Zr3Mn8Zn", "space_group": "P3m1", "property": "plasma frequency and Fermi velocity", "method": {"name": "r²SCAN", "program": "The DFT code and BoltzTraP2 26.3.1", "known_error": "In our tests on 28 metals, its plasma frequencies missed the measured ones by 13% in the median and were mostly too high, most of all in the magnets Fe and FeSn, at 1.7 and 2.6 times the measured."}, "notes": ["BoltzTraP2 interpolated the bands from 2938 irreducible k-points. The sums over the Fermi surface are at 300 K, without spin–orbit coupling, averaged over magnetic domains. The plasma frequency is Drude's, unscreened. All electrons are taken to have one mean free path λ, which isn't calculated. Correlations that make electrons heavier are left out.", "These are the figures of the magnetic order that is given, and can change much with that order.", "The remaining notes are on the crystal's structure and ground state.", "r²SCAN can give a metal moments that are too large, or that the real one lacks, and can choose the wrong order.", "r²SCAN's large moments on Mn made several metals' volumes over 5% too large in our tests."], "caution": "The crystal's structure or ground state is in some doubt; see the notes after the results.", "structure": {"cell": {"a": 5.182, "c": 8.238}, "sites": [["Zr", "1a", 0, 0, 0], ["Zr", "1a", 0, 0, 0.3636], ["Zr", "1b", "1/3", "2/3", 0.5196], ["Mn", "1c", "2/3", "1/3", 0.4355], ["Mn", "1c", "2/3", "1/3", 0.9368], ["Mn", "3d", 0.4954, 0.5046, 0.1879], ["Mn", "3d", 0.8376, 0.1624, 0.6896], ["Zn", "1b", "1/3", "2/3", 0.8824]], "relaxed_in": "r²SCAN", "starting_structure": "a calculated one, made by putting other elements into a structure from the Materials Project or the Crystallography Open Database and relaxing it with the learned potential PET-OMat"}, "values": {"plasma_frequency_eV": 1.06, "rms_fermi_velocity_1e5_m_per_s": 0.99, "resistivity_times_mean_free_path_1e-16_ohm_m2": 48.4, "lowest_plasma_frequency_eV": 0.97, "highest_plasma_frequency_eV": 1.1, "resistivity_times_mean_free_path_along_best_axis_1e-16_ohm_m2": 45.6, "resistivity_times_mean_free_path_along_worst_axis_1e-16_ohm_m2": 55.1}, "ground_state": {"method": "r²SCAN", "program": "dft", "energy_above_hull_meV_per_atom": 62, "magnetic_order": "antiferromagnetic"}, "notes_on_the_results": {"notes": ["The plasma frequency is 1.10 eV in the ab plane and 0.97 along c, with a root mean square of 1.06. On their own k-mesh, these sums have 0.70 states per eV and atom at the Fermi level.", "The resistivity times λ is 45.6 × 10⁻¹⁶ Ω m² in the ab plane and 55.1 along c, with a harmonic mean of 48.4.", "The remaining notes are on the crystal's structure and ground state.", "A non-collinear magnetic order, of which none was calculated, is likely to be lower.", "In its magnetic order, a distortion strains the crystal by up to 1.1% and shifts atoms by up to 0.09 Å, which is averaged out in the structure that is given."]}, "run_times": {"this_property": ["r²SCAN single point with band energies, 26 runs (24 atoms, 216 k-points, spin-polarised): from 2.0 min (bands at 64 k-points) to 5.9 min (bands at 294 k-points) on 16 vCPUs, summing to 1.9 h.", "BoltzTraP2, band interpolation and Boltzmann transport, 5 runs (24 atoms): from 5 s (24 bands, 64 irreducible k-points) to 49 s (26 bands, 2,938 irreducible k-points) on 4 vCPUs, summing to 78 s.", "Together these used 30 vCPU-hours."]}}